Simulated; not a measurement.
{"subject": "Segregation of P in place of Ru to the coincidence interface of RuAl(110) with N-terminated TiN(111)", "series": ["Guests in place of Ru at the coincidence interface of RuAl(110) with N-terminated TiN(111), in which the guest changes", "P in place of Ru at the interfaces of RuAl (CsCl type), in which the other material or the faces that meet changes"], "method": "Plane-wave PAW r²SCAN in our DFT code, at a cutoff of 510 eV, with no spin–orbit coupling, zero-point energy or entropy. The periodic cell has 303 sites and one guest for every 1.64 nm² of the interface, 8.9 Å from its images. Its size is fixed, and its second interface, whose atoms are held, is 12.1 Å away across the RuAl. The learned potential PET-MAD proposed forms at the interface from 104 starts. r²SCAN relaxed 8 of those forms, mostly the likeliest to be lowest. The perfect crystal, in a cell of 128 sites, was searched likewise. Throughout, the perfect crystal included, the guest replaces one Ru atom. It may prefer another sort of site, which isn't compared here. A guest beside a vacancy wasn't tried, and a large one may lie lower there. Nor was it tried on the sites of the TiN or inside that, where it may lie lower. Relaxations ran to 0.015 eV/Å, looser than the program's default, on 3 k-points with a Gaussian smearing of 0.25 eV. Each energy is a single point on 18 k-points, at a smearing of 0.15 eV, with a search for lower electronic states, extrapolated to no smearing. In those the program solves a few k-points and interpolates to the rest, which isn't its default, and the search's trials take a coarser mesh. The other cells' meshes are about as dense. The other methods are such single points on r²SCAN's lowest structures, scaled to their own volume of RuAl: PBEsol (480 eV, lengths × 0.9975) and RPBE (480 eV, lengths × 1.0131). Neighbours are an element's atoms up to 1.25 times as far as its nearest. A segregation energy is a form's energy less that of the guest's lowest form in the perfect crystal, so a negative one means that the interface binds it. The perfect crystal's lowest form was also relaxed in r²SCAN in a cell of 432 sites. That changes its lowest energy by -0.10 eV in r²SCAN, and the segregation energies count from there. PBEsol and RPBE take r²SCAN's change. Whether the guest would dissolve or precipitate isn't tested.", "known_errors": "In our tests on 6 cases at interfaces, twice the area moved the lowest segregation energy by 0.04 eV on average (8% of the mean size, and at most 0.11 eV), and the change in the work of separation by 0.07 eV on average (8% of the mean size, and at most 0.18 eV). Harder searches on other potentials found a form over 0.05 eV lower, in the bulk or at the interface, in none of 20 random cases, and on the faces in 4 of 20. None of those tests had a compound wire or SiO2. ", "lab_check": "Too few measurements could be compared to pass or fail our segregation energies at interfaces. Against the only one, a loosely measured enthalpy at Al's interface with Al₂O₃, r²SCAN bound the guest too weakly, by 57% of the measured size.", "clean_interface": {"method": "r²SCAN", "surface_cells_of_wire_and_partner": [13, 21], "angle_between_their_shortest_lattice_vectors_deg": 11.3, "wire_strain_percent": 0, "partner_principal_strains_percent": [1.7, -1.2], "wire_thickness_A": 12.1, "partner_thickness_A": 8.9, "wire_atoms_in_a_full_layer": 26, "wire_atoms_added_at_the_interface": 0, "wires_outer_layers": [{"atoms": 26, "spacing_from_the_partners_first_layer_A": 1.68}], "pairs_across_the_interface": {"Al-N": {"shortest_A": 1.88, "within_2.3_A": {"pairs_per_nm2": 9.2, "mean_A": 2.01}}, "Al-Ti": {"shortest_A": 2.77, "within_3.37_A": {"pairs_per_nm2": 12.8, "mean_A": 3.13}}, "Ru-N": {"shortest_A": 1.94, "within_2.6_A": {"pairs_per_nm2": 14.1, "mean_A": 2.15}}, "Ru-Ti": {"shortest_A": 2.65, "within_3.67_A": {"pairs_per_nm2": 20.2, "mean_A": 3.22}}}, "work_of_separation_J_m2": 2.64, "work_of_parting_one_layer_within_the_wire_J_m2": 4.56, "found_by": "learned potentials' searches over translations and the number of the wire's formula units, with the lowest forms relaxed in r²SCAN. The orientation and termination were chosen, and the interface was kept sharp."}, "in_the_perfect_crystal": [{"form": "in place of Ru", "r²SCAN": {"site_without_the_guest": {"neighbours": "8 Al at a mean 2.58 Å and 6 Ru at a mean 2.98 Å", "Voronoi_volume_A3": 13.3}, "guest_to_neighbours_A": {"Al": [2.57, 2.64, 2.66, 2.7, 2.74, 2.78, 2.79, 2.87], "Ru": [2.71, 2.77, 2.8, 3.04, 3.06, 3.12]}, "guest_Voronoi_volume_A3": 14.4, "largest_move_of_the_host_A": 0.19, "guest_Bader_charge_e": -1.28}}], "at_the_interface": [{"form": "in place of Ru, 0.9 Å from the plane", "such_places_per_nm2": 0.61, "r²SCAN": {"site_without_the_guest": {"neighbours": "1 N at a mean 1.94 Å and 6 Al at a mean 2.58 Å", "Voronoi_volume_A3": 12.6}, "guest_off_that_site_A": 0.46, "guest_to_neighbours_A": {"N": [1.73]}, "guest_Voronoi_volume_A3": 12.2, "largest_move_of_the_host_A": 0.39, "guest_Bader_charge_e": -0.18, "segregation_energy_eV": -1.28}}, {"form": "in place of Ru, 0.9 Å from the plane", "such_places_per_nm2": 0.61, "r²SCAN": {"site_without_the_guest": {"neighbours": "1 N at a mean 1.98 Å and 6 Al at a mean 2.59 Å", "Voronoi_volume_A3": 12.8}, "guest_off_that_site_A": 0.53, "guest_to_neighbours_A": {"N": [1.73]}, "guest_Voronoi_volume_A3": 12.6, "largest_move_of_the_host_A": 0.32, "guest_Bader_charge_e": -0.15, "segregation_energy_eV": -1.23}}, {"form": "in place of Ru, 0.9 Å from the plane", "such_places_per_nm2": 0.61, "r²SCAN": {"site_without_the_guest": {"neighbours": "1 N at a mean 1.97 Å and 6 Al at a mean 2.58 Å", "Voronoi_volume_A3": 12.7}, "guest_off_that_site_A": 0.52, "guest_to_neighbours_A": {"N": [1.74]}, "guest_Voronoi_volume_A3": 12.4, "largest_move_of_the_host_A": 0.32, "guest_Bader_charge_e": -0.21, "segregation_energy_eV": -1.0}}, {"form": "in place of Ru, 0.9 Å from the plane", "such_places_per_nm2": 0.61, "r²SCAN": {"site_without_the_guest": {"neighbours": "1 N at a mean 1.98 Å and 6 Al at a mean 2.56 Å", "Voronoi_volume_A3": 12.3}, "guest_off_that_site_A": 0.5, "guest_to_neighbours_A": {"N": [1.78], "Ru": [2.41, 2.42]}, "guest_Voronoi_volume_A3": 11.9, "largest_move_of_the_host_A": 0.44, "guest_Bader_charge_e": -0.19, "segregation_energy_eV": -0.99}}, {"form": "in place of Ru, 0.8 Å from the plane", "such_places_per_nm2": 0.61, "r²SCAN": {"site_without_the_guest": {"neighbours": "2 N at a mean 2.25 Å and 6 Al at a mean 2.61 Å", "Voronoi_volume_A3": 12.8}, "guest_off_that_site_A": 0.78, "guest_to_neighbours_A": {"N": [1.74], "Al": [2.36, 2.56, 2.59]}, "guest_Voronoi_volume_A3": 12.6, "largest_move_of_the_host_A": 0.45, "guest_Bader_charge_e": -0.19, "segregation_energy_eV": -0.94}}, {"form": "in place of Ru, 0.9 Å from the plane", "such_places_per_nm2": 0.61, "r²SCAN": {"site_without_the_guest": {"neighbours": "1 N at a mean 1.94 Å and 6 Al at a mean 2.58 Å", "Voronoi_volume_A3": 12.6}, "guest_off_that_site_A": 0.39, "guest_to_neighbours_A": {"N": [1.77], "Ru": [2.42, 2.49, 2.9]}, "guest_Voronoi_volume_A3": 12.0, "largest_move_of_the_host_A": 0.36, "guest_Bader_charge_e": -0.15, "segregation_energy_eV": -0.85}}, {"form": "in place of Ru, 1.4 Å from the plane (the tightest site)", "such_places_per_nm2": 0.61, "r²SCAN": {"site_without_the_guest": {"neighbours": "3 N at a mean 2.24 Å, 6 Al at a mean 2.63 Å, 1 Ti at a mean 2.65 Å and 4 Ru at a mean 3.00 Å", "Voronoi_volume_A3": 11.9}, "guest_off_that_site_A": 0.72, "guest_to_neighbours_A": {"Al": [2.33, 2.53, 2.58, 2.67, 2.85, 2.85], "Ru": [2.42, 2.44, 2.54], "Ti": [2.63], "N": [2.76, 2.83, 2.92]}, "guest_Voronoi_volume_A3": 12.5, "largest_move_of_the_host_A": 0.68, "guest_Bader_charge_e": -1.1, "segregation_energy_eV": -0.56}}, {"form": "in place of Ru, 2.9 Å from the plane (the roomiest site)", "such_places_per_nm2": 0.61, "r²SCAN": {"site_without_the_guest": {"neighbours": "8 Al at a mean 2.59 Å and 6 Ru at a mean 2.97 Å", "Voronoi_volume_A3": 13.3}, "guest_off_that_site_A": 0.51, "guest_to_neighbours_A": {"Ru": [2.36, 2.4, 2.48], "Al": [2.48, 2.58, 2.62, 2.67, 2.86, 2.92, 2.97]}, "guest_Voronoi_volume_A3": 13.9, "largest_move_of_the_host_A": 0.42, "guest_Bader_charge_e": -0.9, "segregation_energy_eV": -0.11}}], "lowest_form": {"segregation_energy_eV": {"r²SCAN": -1.28, "PBEsol": -1.31, "RPBE": -1.16}, "agreement": "The methods agree on the sign. In r²SCAN, PBEsol and RPBE the interface binds the guest. They span 0.15 eV, or 11% of the largest.", "second_code": "On the same structures and the relaxations' k-points, VASP's r²SCAN differs from our DFT code's by +0.004 eV, or 0.3% of the value."}, "cohesion": {"method": "The cell is parted between its two materials by 13 Å of vacuum, with a dipole correction, and relaxed. The change in the work of separation is the guest's energy on the faces less that in its lowest form at the interface (Rice and Wang's measure), so a positive one strengthens it and a negative one embrittles it. This is ideal brittle parting, with no plasticity, and it matters only as far as the guest gathers there. r²SCAN relaxed 3 of the potential's forms on the faces. The two materials stay joined at the cell's second interface.", "lab_check": "This sort missed its lab check, of the sign of a guest's effect on adhesion. With the guest in the lowest form that counted on either face, r²SCAN (in some cases r²SCAN+rVV10) had the right sign in 12 of 13 cases where it lowers a measured adhesion, and in 6 of 11 where it raises one (3 of 11 before we found values on oxides' faces unsound, and stopped counting them). With the guest kept on the wire's face those were 9 of 13 and 9 of 11. Most of the measurements are loose, and a bare face can be far more reactive than a real one.", "doubts": ["Some of these results are doubtful; see the notes after them."], "with_the_guest_on_the_face_of_the_wire": {"form": "in place of Ru, 0.2 Å beneath the outermost plane of the face of RuAl", "r²SCAN": {"site_without_the_guest": {"neighbours": "6 Al at a mean 2.58 Å and 4 Ru at a mean 2.98 Å"}, "guest_to_neighbours_A": {"Al": [2.57, 2.57, 2.7, 2.7, 2.73, 2.74], "Ru": [2.75, 2.75, 2.77, 2.78]}, "largest_move_of_the_host_A": 0.21, "guest_Bader_charge_e": -1.29, "change_in_work_function_eV": -0.02, "segregation_energy_eV": -1.97}, "change_in_work_of_separation_eV_per_guest": {"r²SCAN": -0.69, "PBEsol": -0.65, "RPBE": -0.63}, "at_this_coverage": {"r²SCAN": {"J_m2": -0.07, "percent_of_the_clean_work": -2.6}}, "agreement": "The methods agree on the sign. In r²SCAN, PBEsol and RPBE it lowers the work of this parting, which isn't the easiest. They span 0.06 eV, or 9% of the largest."}, "with_the_guest_on_the_face_of_the_other_material": {"form": "0.9 Å beyond the outermost plane of the face of TiN, with one Ru site left empty on the other face", "r²SCAN": {"site_without_the_guest": {"neighbours": "6 Al at a mean 2.58 Å and 4 Ru at a mean 2.98 Å"}, "guest_to_neighbours_A": {"N": [1.74, 1.75, 1.75]}, "largest_move_of_the_host_A": 0.29, "guest_Bader_charge_e": 2.19, "change_in_work_function_eV": -0.49, "segregation_energy_eV": -2.12}, "change_in_work_of_separation_eV_per_guest": {"r²SCAN": -0.84, "PBEsol": -1.43, "RPBE": -0.82}, "at_this_coverage": {"r²SCAN": {"J_m2": -0.08, "percent_of_the_clean_work": -3.1}}, "agreement": "The methods agree on the sign. In r²SCAN, PBEsol and RPBE it lowers the work of separation of the interface. They span 0.61 eV, or 43% of the largest."}, "notes_on_the_results": {"doubts": ["In r²SCAN, on the faces, the cell without the guest is magnetic, which may be an artefact."]}}, "structure": {"about": "The lowest form at the interface, relaxed in r²SCAN, in Å, from the guest outwards. The interface is normal to z.", "cell": [[-2.983, 8.436, 0.0], [-17.896, -4.218, 0.0], [0.043, -0.632, 20.997]], "atoms": "P 0.00 0.00 0.00; N 0.15 -0.05 1.73; Ru -2.41 -0.01 -0.01; Al -1.17 -2.21 0.00; Al -1.12 2.23 0.03; Al -1.13 -0.01 -2.25; Ru 0.54 -1.95 -1.71; Ru 0.50 1.96 -1.80; Al 2.17 -0.01 -1.96; Al 2.16 -2.04 0.29; Al 2.14 2.12 0.05; Ti -1.65 -0.53 2.79; Ti 0.39 1.62 2.93; N -0.84 2.71 1.81; Ti 1.38 -1.18 2.93; N 1.06 -2.79 1.76; N -1.97 -2.27 1.72; N 2.02 2.08 1.90; N -2.92 0.65 1.82; N 2.92 -0.75 1.81; Ru 3.78 0.04 0.20; Ru -2.49 2.14 -1.97; Ru -2.50 -2.15 -2.01; Ru 0.56 -0.04 -4.06; Ru 0.41 -4.12 0.27; Ru 0.52 4.19 0.16; Ti -0.59 -3.40 2.73; N -1.28 1.09 4.12; N -0.30 -1.72 4.10; Al -3.97 2.06 0.08; Al -4.00 -0.02 -2.04; Ti -2.60 2.24 2.90; Ru 3.54 -2.12 -1.84; Ti 3.35 1.00 2.87; N 1.70 0.47 4.18; Al -4.04 -2.12 0.00; Ru 3.57 2.07 -1.97; Al -0.96 2.08 -4.08; Al -0.95 -2.12 -4.08; Al -0.95 -4.20 -2.01; Al -0.99 4.24 -1.96; Ru -2.53 -0.03 -4.19; Ru -2.59 -4.23 0.30; Al 2.01 2.07 -4.06; Al 2.04 -2.14 -4.02; Al 1.98 4.15 -2.01; Ti 2.33 3.84 2.73; N -3.29 -1.09 4.06; N 0.72 3.32 4.13; Ti -3.61 -2.74 2.84; Ti 0.03 -0.02 5.37; Ti -4.61 0.07 2.77; Ru -5.39 -0.06 0.14; N -3.94 3.30 1.62; Ru 3.53 -0.05 -4.10; N 4.91 1.49 1.77; Ti 2.38 -4.01 2.81; N -4.93 -1.62 1.69; Al 5.08 -0.05 -2.05; N 2.70 -2.33 4.17; N 4.01 -3.32 1.85; Ti 4.36 -1.77 2.95; Ru 3.65 4.19 0.00; Al 5.15 2.10 -0.04; Al 5.12 -2.21 0.18; Ru 0.52 4.17 -4.06; Ru 0.54 -4.21 -4.06; Ti -1.94 -2.26 5.24; Al -3.96 2.11 -4.10; N -2.29 -3.92 4.05; Ti -0.96 2.77 5.33; Ti -2.95 0.57 5.29; N 0.70 -4.50 4.07; Al -3.99 -2.15 -4.12; Ti 1.04 -2.87 5.32; Ti 2.04 2.14 5.37; Ru -5.44 2.11 -1.95; Al -3.95 -4.25 -2.05; N -4.28 1.72 4.08; N 3.68 2.69 4.15; Ru -5.47 -2.17 -1.97; Ti 3.02 -0.62 5.41; N -4.02 -4.47 1.71; N 3.98 4.43 1.91; N 4.68 -0.09 4.15; Al -0.97 -0.04 -6.23; N -5.98 1.21 1.72; N 6.00 -1.29 1.76; Ru -2.46 -4.23 -4.11; Al 2.02 -0.05 -6.21; Ru 0.53 -2.14 -6.18; Ru 0.53 2.06 -6.21; Ru 6.62 -0.07 0.10; N -1.62 -0.57 6.49; Ti 5.28 3.23 2.76; Al 5.00 -2.16 -4.07; N 1.38 -1.15 6.56; N 0.37 1.61 6.60; Al 5.01 2.06 -4.12; Ru -5.45 -0.02 -4.11; Ru 3.50 4.17 -4.13; Al 5.07 4.17 -2.12; Ti -5.63 2.84 2.82; Ru -5.44 -4.33 0.20; Ti 6.35 0.41 2.82; Ru -2.45 2.07 -6.20; Ru -2.47 -2.14 -6.21; Ru 6.51 -2.18 -1.97; Al -6.88 2.00 0.06; Ru 6.56 2.06 -2.05; Al -6.93 -0.03 -1.99; Al -6.97 -2.16 0.15; N -0.63 -3.36 6.49; N -2.62 2.22 6.54; Ti -4.94 -1.67 5.26; Ru 3.50 2.06 -6.21; Ti -3.95 3.39 5.30; Al -3.98 -0.04 -6.28; Ru 3.52 -2.16 -6.19; N -5.28 -3.34 4.07; N -6.27 -0.49 4.08; N 3.36 1.04 6.62; Ti 5.05 1.56 5.34; Ti 4.03 -3.45 5.34; Ti -6.60 -2.17 2.90; Al -0.96 4.18 -6.21; Al -0.95 -4.25 -6.22; N 5.68 -2.92 4.16; Ru 6.51 -0.06 -4.14; Al 2.01 4.17 -6.22; Ru 6.58 4.15 0.05; N -3.62 -2.78 6.47; N -4.61 0.05 6.48; N 2.37 3.83 6.57; Ti -3.98 -4.44 5.30; Al 5.02 -0.06 -6.23; Ti 4.01 4.38 5.36; N 2.36 -3.99 6.54; Ti -0.31 -1.75 7.82; N -6.90 -3.75 1.62; Ti -5.93 1.17 5.29; Ti -5.60 -5.00 2.86; Ti -1.32 1.10 7.88; Ru -5.45 -4.26 -4.14; N 6.65 2.09 4.12; N 4.37 -1.79 6.58; N 6.98 3.70 1.91; Ti 1.67 0.50 7.94; Ti -7.63 0.61 2.77; Ti 6.02 -1.21 5.37; N -7.89 -1.15 1.78; N 7.99 0.95 1.59; Ti 7.31 -2.37 2.93; Al 8.01 -0.06 -2.06; Al 8.02 2.07 -0.02; Al -6.92 2.09 -4.11; Al -6.94 -2.15 -4.11; Al 8.07 -2.19 0.02; Ru 0.51 -0.06 -8.35; Ru -8.40 -0.01 0.15; Al -6.95 -4.26 -2.06; Ti -3.30 -1.13 7.69; Ti 0.71 3.31 7.77; Ru -5.43 2.07 -6.21; Al -3.95 -4.26 -6.23; Ru -5.45 -2.15 -6.23; N 5.67 4.90 4.13; Al -0.99 -2.17 -8.25; Al -0.95 2.05 -8.31; Ti 2.70 -2.36 7.85; N -7.26 2.30 4.07; N 7.66 -0.69 4.11; Al 2.04 -2.17 -8.24; Ru -2.48 -0.06 -8.40; Ru 6.52 4.18 -4.16; Al 2.01 2.03 -8.32; Ru -8.38 -2.16 -1.94; Ru -8.40 2.10 -1.99; N 0.02 -0.07 8.92; Ti -2.30 -3.91 7.76; Al 4.98 4.16 -6.24; Ti 0.69 -4.51 7.77; N -5.60 2.84 6.49; Ru 3.53 -0.04 -8.34; N 5.35 3.26 6.58; Ti 3.73 2.72 7.83; Ti 4.68 -0.13 7.83; Ti -4.25 1.70 7.91; N 6.35 0.46 6.58; Ti 8.31 2.63 2.88; Ru 6.50 2.05 -6.22; Al 7.98 -2.17 -4.12; N -1.97 -2.20 8.76; Al 8.02 2.07 -4.12; N 1.03 -2.85 8.75; Ru 6.50 -2.17 -6.25; N -8.96 1.67 1.70; Al 8.03 4.18 -2.06; N 8.96 -1.82 1.72; Al -6.92 -0.04 -6.24; N -2.96 0.44 8.83; Ru -8.40 -0.03 -4.12; Ru 0.55 4.13 -8.38; Al -3.90 2.07 -8.30; N -1.07 2.78 8.92; Al -4.00 -2.16 -8.31; Ru 9.49 -0.11 0.24; Ti 7.28 5.43 2.81; N 3.06 -0.62 8.99; N -6.59 -2.19 6.53; N 2.04 2.26 9.04; Ti -6.94 -3.84 5.31; Ti 6.99 3.78 5.35; Ti -7.93 -1.06 5.32; N -8.26 -2.73 4.11; Ru -2.45 4.17 -8.36; Ti 8.00 0.96 5.33; Ru -2.47 -4.27 -8.36; Ti 9.34 -0.18 2.89; Al 4.98 2.05 -8.30; N -5.59 -4.97 6.51; Ti -6.24 -0.51 7.71; Ru 9.50 -2.15 -2.01; Al 5.03 -2.17 -8.31; Ti -5.27 -3.31 7.81; N -7.25 -5.54 4.08; Ru 3.50 4.13 -8.41; Ru -5.44 -0.02 -8.40; N -7.59 0.65 6.51; Al -9.86 2.04 -0.01; N -1.00 -4.98 8.75; N -9.25 0.08 4.11; N 7.34 -2.39 6.56; Al 7.99 -0.05 -6.25; Ti 5.69 -2.94 7.89; N -4.92 -1.59 8.86; Al -6.96 -4.27 -6.25; N 4.01 -3.53 8.83; Ru 9.48 -0.05 -4.14; N 5.09 1.59 8.96; Al -0.94 -0.09 -10.41; Ti 6.68 2.12 7.80; Al 2.05 -0.11 -10.30; Ti -8.92 1.77 5.30; Ru 0.65 1.32 10.42; Ru 0.58 -2.18 -10.35; N -3.91 -4.39 8.81; Ti 8.99 -1.82 5.33; N -5.90 1.12 8.75; Ru 6.51 -0.03 -8.39; Ru -8.44 2.06 -6.20; Ru -8.42 -2.16 -6.23; N 4.07 4.35 8.94; Ru -5.47 -4.26 -8.33; N 6.01 -1.24 8.95; Ru -2.42 -2.14 -10.39; Ti -7.20 2.31 7.87; Ti 5.73 4.95 7.88; N 8.32 2.66 6.57; Ti 7.67 -0.70 7.76; Al -9.92 2.07 -4.13; Ru -2.41 2.03 -10.49; Al 7.99 4.17 -6.24; Ru 6.47 6.27 -6.25; Al -6.97 2.07 -8.23; Al -6.94 -2.15 -8.31; Ru 3.61 1.33 10.36; Ru 3.51 -2.17 -10.38; Al -3.95 -0.65 10.43; Al -0.94 4.17 -10.34; N 7.33 5.47 6.54; Al -0.98 -4.30 -10.37; Ru 6.47 4.13 -8.36; N 9.33 -0.15 6.54; Al 2.01 4.19 -10.44; Al 5.06 -0.10 -10.35; Ti -8.26 -2.70 7.77; Al 8.00 2.06 -8.30; Al 7.98 -2.18 -8.36; Al -4.01 -4.22 -10.33; Ru -8.44 -0.06 -8.36; Ru -5.55 2.05 -10.34; N -7.88 -1.05 8.93; Ti -7.23 -5.51 7.78; N -6.90 -3.82 9.05; Ru -5.51 -2.13 -10.47; N 7.05 3.89 8.96; Ti -9.19 0.12 7.84; N 7.98 0.88 9.05; Al 4.94 4.20 -10.42; Ru 6.51 1.49 10.46; Ru 6.46 -2.15 -10.49; Al -7.00 -0.02 -10.38; N -8.89 1.85 8.75; Ru 9.44 -0.05 -8.42; N 8.97 -1.72 8.86; Al -9.96 2.05 -8.30; Al -6.94 -4.27 -10.33; Al 8.07 -0.69 10.50; Ru 6.52 5.60 10.50; Ru -8.48 2.09 -10.40; Ru -8.40 -2.73 10.42; Al 7.95 4.19 -10.34"}, "run_times": ["relaxations with the learned potential PET-MAD, which propose the guest's sites, 3 runs (128 to 303 atoms): 92 to 1,017 s each on 16 vCPUs (AMD EPYC).", "r²SCAN relaxation in our DFT code, 3 runs (128 atoms): 60 to 338 s each on 8 vCPUs (AMD EPYC, Intel Xeon).", "r²SCAN single point, with a search for lower electronic states, in our DFT code, 3 runs (128 to 303 atoms): 28 to 233 s each on one H200.", "r²SCAN single point, with a search for lower electronic states, in our DFT code (128 atoms): 369 s on 16 vCPUs (Intel Xeon).", "PBEsol stresses of the perfect crystal, for its lattice, in our DFT code (2 atoms): 5 s on 16 vCPUs (AMD EPYC).", "PBEsol single point, with a search for lower electronic states, in our DFT code (128 atoms): 128 s on 16 vCPUs (AMD EPYC).", "PBEsol single point, with a search for lower electronic states, in our DFT code, 3 runs (128 to 303 atoms): 22 to 68 s each on one H200.", "RPBE stresses of the perfect crystal, for its lattice, in our DFT code (2 atoms): 5 s on 16 vCPUs (AMD EPYC).", "RPBE single point, with a search for lower electronic states, in our DFT code (128 atoms): 234 s on 16 vCPUs (AMD EPYC).", "RPBE single point, with a search for lower electronic states, in our DFT code, 4 runs (128 to 303 atoms): 24 to 74 s each on one H100.", "r²SCAN relaxation in our DFT code, 10 runs (303 atoms): 450 to 2,726 s each on 16 vCPUs (AMD EPYC, Intel Xeon).", "r²SCAN single point, with a search for lower electronic states, in our DFT code (303 atoms): 1,248 s on 32 vCPUs (AMD EPYC).", "r²SCAN relaxation in our DFT code, 5 runs (303 to 432 atoms): 22 to 45 s each on one H100.", "r²SCAN single point, with a search for lower electronic states, in our DFT code, 13 runs (128 to 432 atoms): 31 to 234 s each on one H100.", "PBEsol single point, with a search for lower electronic states, in our DFT code, 3 runs (303 atoms): 45 to 67 s each on one H100.", "RPBE single point, with a search for lower electronic states, in our DFT code, 2 runs (303 atoms): 43 to 70 s each on one H200.", "r²SCAN relaxation in our DFT code (303 atoms): 37 s on one H200.", "r²SCAN relaxation in our DFT code (303 atoms): 694 s on 32 vCPUs (Intel Xeon)."]}